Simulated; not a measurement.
{"formula": "HoMnO3", "space_group": "P6_3cm", "property": "relaxed structure and ground state", "method": {"name": "vdW-DF3-opt2", "program": "VASP 6.6.1", "in_general": "The crystal is relaxed with density functional theory in VASP, a plane-wave PAW code, using vdW-DF3-opt2, a nonlocal van der Waals functional, with spin. DFT starts from a learned potential's guess (PET-MAD or PET-OMat) where that lies near the starting structure, and from the starting structure too where the guess goes far. A few collinear magnetic orders are tried wherever a moment survives, and the relaxation keeps the starting symmetry unless such an order lowers it. All this is at 0 K, for perfectly ordered crystals, without zero-point energy, spin–orbit coupling or a Hubbard U. VASP gives the energies, forces and stresses, and our own optimiser moves the atoms and the cell, with the stress corrected for the finite cutoff.", "caveats": ["Holding 4f in the core can leave false steps in formation energy against La and Lu, which keep it in the valence. We haven't measured them in vdW-DF3-opt2. A frozen 4f shell overstates the lanthanides' contraction. In our r²SCAN tests against measured cells, insulators' volumes were typically 2% too large with Pr or Nd and 1 to 2% too small with Dy to Tm, against 0.5% too large with Y, La or Lu.", "This functional's exchange is a GGA's, which makes a magnetic insulator's gap far too narrow, or closes it. In our test rev-vdW-DF2 gave NiCl₂ 1.0 eV, where HSE06 gave 4.2.", "Our PAW files hold the 4f electrons of Ho in the core, as those of a trivalent ion, so its 4f moments and levels are left out unless a method treats that shell by name."]}, "notes": ["Ho is calculated as trivalent, with its 4f electrons held in the core, so their moment and levels are left out.", "Holding 4f in the core can leave false steps in formation energy against La and Lu, which keep it in the valence. We haven't measured them in vdW-DF3-opt2. A frozen 4f shell overstates the lanthanides' contraction. In our r²SCAN tests against measured cells, insulators' volumes were typically 2% too large with Pr or Nd and 1 to 2% too small with Dy to Tm, against 0.5% too large with Y, La or Lu.", "This functional's exchange is a GGA's, which makes a magnetic insulator's gap far too narrow, or closes it. In our test rev-vdW-DF2 gave NiCl₂ 1.0 eV, where HSE06 gave 4.2."], "structure": {"cell": {"a": 6.06, "c": 11.451}, "sites": [["Ho", "2a", 0, 0, 0], ["Ho", "4b", "1/3", "2/3", 0.0483], ["Mn", "6c", 0.3338, 0, 0.2778], ["O", "2a", 0, 0, 0.3005], ["O", "4b", "1/3", "2/3", 0.2582], ["O", "6c", 0.3035, 0, 0.1149], ["O", "6c", 0.3621, 0, 0.4405]], "relaxed_in": "vdW-DF3-opt2", "starting_structure": "a measured one from the Crystallography Open Database", "before_relaxation": {"space_group": "P6_3cm", "cell": {"a": 6.141, "c": 11.412}, "sites": [["Ho", "2a", 0, 0, 0], ["Ho", "4b", "1/3", "2/3", 0.0425], ["Mn", "6c", 0.3224, 0, 0.2731], ["O", "2a", 0, 0, 0.2968], ["O", "4b", "1/3", "2/3", 0.2561], ["O", "6c", 0.3054, 0, 0.1131], ["O", "6c", 0.3567, 0, 0.4405]]}}, "values": {"volume_Å3_per_atom": 12.14, "density_g_per_cm3": 7.33, "formation_energy_eV_per_atom": -2.887, "band_gap_eV": 0.59, "least_direct_gap_eV": 0.61, "magnetic_order_without_4f_moments": "antiferromagnetic", "net_spin_moment_without_4f_moments_μB_per_formula_unit": 0.0, "largest_atomic_spin_moment_without_4f_moments_μB": 3.02}, "measured": ["Measured at an unlisted temperature: a = 6.141 Å and c = 11.412 Å (Muñoz et al., Chemistry of Materials 13, 1497, 2001; COD 4002323). The relaxed volume is 2.3% smaller. In the measured cell, the relaxed fractional coordinates put every atom within 0.08 Å of its measured place."], "notes_on_the_results": {"notes": ["Relaxed HoMnO₃: space group P6_3cm, 30 atoms in the primitive cell, 12.14 Å³ per atom, 7.33 g/cm³", "Neighbours: Ho1 and Ho2 have 7 O at 2.25 to 2.40 Å. Mn has 5 O (2 at 1.87, 2 at 2.03 and 1 at 2.04 Å) [MnO₅ trigonal bipyramid]. O1 and O2 have 3 Mn at 2.03 to 2.04 Å and 1 Ho at 2.28 to 2.40 Å. O3 and O4 have 1 Mn at 1.87 Å and 3 Ho at 2.25 to 2.30 Å. The shortest Ho–Mn distance is 3.25 Å, Mn–Mn 3.50 Å and Ho–Ho 3.50 Å.", "Formation energy: −2.887 eV per atom, from hcp Ho (space group P6_3/mmc), antiferromagnetic fcc Mn (space group Fm-3m, not its usual form) and O₂ molecules.", "Magnetism: undecided, since the lowest states are too close to rank with confidence. One has a net moment of 1.3 μB per formula unit, and the results here are for another, which is antiferromagnetic, with no net moment. Spins are opposed in 2/3 of the Mn–Mn pairs at 3.50 Å. The moments within atomic spheres, whose radii are about 0.4 of each atom's shortest bond and so grow with it, are Mn ±3.02 and ±2.91; O4 ±0.04 μB. Ho's 4f moment is left out, since its 4f electrons are held in the core.", "This is the lowest state found from 11 collinear starts. On the structure relaxed from parallel spins, rougher runs with fewer k-points give the states these energies in meV per Mn, by the share of Mn–Mn pairs that are opposed: this order (2/3 at 3.53 Å and 5/9 at 6.06 Å), −75; 2/3 at 3.53 Å and 4/9 at 6.06 Å, −75; 2/3 at 3.53 Å and 2/3 at 6.06 Å, −70; 4/9 at 3.53 Å and 7/9 at 6.06 Å, −47; parallel, 0. With each relaxed and with the full k-points, this state lies 82 meV per Mn below parallel spins. The list leaves out further states, from −40 up. In the list, the state at 0 is a metal.", "Band gap (vdW-DF3-opt2): 0.59 eV, indirect, from a point near k = (0.33, 0, 0.42) to A. The least direct gap is 0.61 eV, at Γ. Here k is in the reciprocal axes of the conventional cell."]}, "run_times": {"this_calculation": ["The learned potential PET-OMat, first guess at the structure, which DFT may not use (30 atoms): 8 s on 4 vCPUs (AMD EPYC).", "VASP, vdW-DF3-opt2 single point, 19 runs (spin-polarised): from 2.4 min (30 atoms, 18 k-points, light settings) to 30 min (60 atoms, 54 k-points) on 32 vCPUs, summing to 3.5 h.", "The learned potential PET-OMat, finite-difference Hessian to precondition DFT's relaxation, 4 runs: from 15 s (30 atoms) to 19 s (60 atoms) on 4 vCPUs (AMD EPYC), summing to 68 s.", "VASP, vdW-DF3-opt2 relaxation, 4 runs (spin-polarised, 4 steps): from 13 min (30 atoms, 32 k-points) to 80 min (60 atoms, 16 k-points) on 32 vCPUs, summing to 2.1 h.", "VASP, vdW-DF3-opt2 single point with band energies (30 atoms, 108 k-points, bands at 270 k-points, spin-polarised): 1.7 h on 32 vCPUs (AMD EPYC).", "Together these used 232 vCPU-hours."]}}